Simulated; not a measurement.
{"material": "amorphous Ti₀.₉Si₀.₁O₂ on 3C-SiC", "family": "amorphous insulators on silicon, germanium and other cubic channels", "design": {"channel": "3C-SiC", "host": "Ti", "guest": "Si", "share": 0.1, "nitrogen": 0}, "what": "one periodic stack of amorphous Ti₀.₉Si₀.₁O₂ and 3C-SiC(001), with two interfaces", "formula": "Ti25C60O76Si73", "method": "A stack is periodic, with two abrupt interfaces on 3C-SiC(001), and has no native oxide, interlayer, hydrogen or fixed charge. Both of the channel's faces end in Si. The insulator has just enough extra anions to take the electrons of the faces' cut bonds. The insulator was melted and quenched between the faces by the learned potential PET-MAD, with every mass set to 25 u, under restraints that keep the channel whole, its back bonds free of anions, the anions apart and the film unpolarised. Then r²SCAN relaxed it for up to about eight steps at one k-point, with the channel's inner planes held, and lined up the two sides by the potentials at their atoms. The insulator's edges are medians over 6 cells of the glass alone, which PET-MAD quenched and r²SCAN relaxed. They are from PBE0 with 1/ε∞ of exact exchange, in one snapshot of PET-MAD's zero-point and 300 K vibrations. The channel's edges are HSE06's at r²SCAN's lattice, with the valence edge raised as spin–orbit coupling raises r²SCAN's. The code is our DFT code, but for the channel's lattice and spin–orbit shift and the glass's ε∞, which are VASP's.", "check_against_measurements": {"summary": "This method failed its check, against internal photoemission from one group on 12 channels and photoemission from seven groups on silicon. Between channels, a change in the insulator's conduction edge over the channel's valence edge was 0.68 eV off (root mean square), where 0.5 was allowed and predicting no change gives 0.70. A change of insulator was 0.69 eV off for electrons, against 0.64, and 0.87 for holes, against 0.92. Without silica, both were about twice as far off as predicting no change. Against internal photoemission, the conduction edges of insulators other than silica lay 0.5 eV too low on silicon, on average, and 0.5 eV too high on germanium. Barriers for holes were 0.7 eV too high on average, and Al₂O₃'s and HfO₂'s on silicon 0.9 to 2.3 eV too high. Nine of the alloy channels weren't compared, SiGe among them. The channel's gap, which the barrier for electrons subtracts, is unchecked, as are the density, the permittivity and the bonds.", "properties": {}}, "caveats": ["The potential feels no long-range field, and it sets where the ions near the interface end up, and so the interface's dipole. Melting eight pairs again in r²SCAN moved their mean barriers by up to 0.7 eV, and the standard errors leave that out.", "A stack has a gap if r²SCAN gives it over 0.3 eV at its one k-point. The others are averaged in, and the mean is unsound if they are the majority.", "By our own rule, a cell is partly crystallised if its cations' strongest Bragg peak is over half a perfect crystal's. Glassy ones have 0.15 to 0.4 of it, and some lie between.", "The hybrid's gaps of these glasses can miss those of real films by about 2 eV either way. Silica's is 9.9 eV against a measured 8.9 (Afanas'ev and Stesmans, 2000)."], "this_stack": {"electron_barrier_ev": 0.77, "hole_barrier_ev": 2.01, "r2scan_gap_at_one_k_point_ev": 1.754}, "mean_of_all_stacks": {"electron_barrier_ev": 0.934, "hole_barrier_ev": 1.845, "percent_with_a_gap": 100.0}, "partly_crystallised": false, "strongest_bragg_peak_of_the_cations": 0.254, "mean_atom_of_the_channel_faces": {"bonds_to_insulator_anions": 2.0, "bonds_to_insulator_cations": 0.0, "bonds_along_the_face": 0.0, "share_with_under_four_bonds": 0.0}, "largest_force_left_ev_angstrom": 0.099, "quench_ps": 13.8, "structure_from_learned_potential": {"lattice_angstrom": [[8.708, 4.354, 0.0], [-4.354, 8.708, 0.0], [0.0, 0.0, 30.137]], "sites_fractional": [["Si", 0.9964, 0.9954, 0.4316], ["Si", 0.2816, 0.0944, 0.4299], ["Si", 0.207, 0.4052, 0.431], ["Si", 0.4865, 0.4978, 0.4296], ["Si", 0.4126, 0.8042, 0.4287], ["Si", 0.6983, 0.8987, 0.4308], ["Si", 0.5623, 0.1971, 0.4369], ["Si", 0.929, 0.2958, 0.4391], ["Si", 0.7709, 0.5871, 0.4376], ["Si", 0.1268, 0.724, 0.4389], ["C", 0.2457, 0.2509, 0.3955], ["C", 0.3473, 0.9505, 0.3947], ["C", 0.4498, 0.65, 0.3943], ["C", 0.5416, 0.3451, 0.3969], ["C", 0.6463, 0.0566, 0.3997], ["C", 0.7486, 0.7436, 0.3981], ["C", 0.8461, 0.4419, 0.4027], ["C", 0.9509, 0.1502, 0.3978], ["C", 0.0532, 0.8496, 0.3967], ["C", 0.1491, 0.5598, 0.4], ["Si", 0.0972, 0.1999, 0.3604], ["Si", 0.1987, 0.8992, 0.3599], ["Si", 0.2971, 0.6022, 0.3608], ["Si", 0.3964, 0.2981, 0.36], ["Si", 0.4994, 0.0022, 0.3609], ["Si", 0.6011, 0.6984, 0.3602], ["Si", 0.6988, 0.3949, 0.363], ["Si", 0.7983, 0.1038, 0.3625], ["Si", 0.9008, 0.7961, 0.3622], ["Si", 0.9971, 0.5024, 0.3641], ["C", 0.15, 0.05, 0.3251], ["C", 0.45, 0.15, 0.3251], ["C", 0.35, 0.45, 0.3251], ["C", 0.65, 0.55, 0.3251], ["C", 0.55, 0.85, 0.3251], ["C", 0.85, 0.95, 0.3251], ["C", 0.75, 0.25, 0.3251], ["C", 0.05, 0.35, 0.3251], ["C", 0.95, 0.65, 0.3251], ["C", 0.25, 0.75, 0.3251], ["Si", 0.0, 0.0, 0.2889], ["Si", 0.3, 0.1, 0.2889], ["Si", 0.2, 0.4, 0.2889], ["Si", 0.5, 0.5, 0.2889], ["Si", 0.4, 0.8, 0.2889], ["Si", 0.7, 0.9, 0.2889], ["Si", 0.6, 0.2, 0.2889], ["Si", 0.9, 0.3, 0.2889], ["Si", 0.8, 0.6, 0.2889], ["Si", 0.1, 0.7, 0.2889], ["C", 0.25, 0.25, 0.2528], ["C", 0.35, 0.95, 0.2528], ["C", 0.45, 0.65, 0.2528], ["C", 0.55, 0.35, 0.2528], ["C", 0.65, 0.05, 0.2528], ["C", 0.75, 0.75, 0.2528], ["C", 0.85, 0.45, 0.2528], ["C", 0.95, 0.15, 0.2528], ["C", 0.05, 0.85, 0.2528], ["C", 0.15, 0.55, 0.2528], ["Si", 0.1, 0.2, 0.2167], ["Si", 0.2, 0.9, 0.2167], ["Si", 0.3, 0.6, 0.2167], ["Si", 0.4, 0.3, 0.2167], ["Si", 0.5, 1.0, 0.2167], ["Si", 0.6, 0.7, 0.2167], ["Si", 0.7, 0.4, 0.2167], ["Si", 0.8, 0.1, 0.2167], ["Si", 0.9, 0.8, 0.2167], ["Si", 1.0, 0.5, 0.2167], ["C", 0.15, 0.05, 0.1806], ["C", 0.45, 0.15, 0.1806], ["C", 0.35, 0.45, 0.1806], ["C", 0.65, 0.55, 0.1806], ["C", 0.55, 0.85, 0.1806], ["C", 0.85, 0.95, 0.1806], ["C", 0.75, 0.25, 0.1806], ["C", 0.05, 0.35, 0.1806], ["C", 0.95, 0.65, 0.1806], ["C", 0.25, 0.75, 0.1806], ["Si", 0.0, 0.0, 0.1445], ["Si", 0.3, 0.1, 0.1445], ["Si", 0.2, 0.4, 0.1445], ["Si", 0.5, 0.5, 0.1445], ["Si", 0.4, 0.8, 0.1445], ["Si", 0.7, 0.9, 0.1445], ["Si", 0.6, 0.2, 0.1445], ["Si", 0.9, 0.3, 0.1445], ["Si", 0.8, 0.6, 0.1445], ["Si", 0.1, 0.7, 0.1445], ["C", 0.25, 0.25, 0.1084], ["C", 0.35, 0.95, 0.1084], ["C", 0.45, 0.65, 0.1084], ["C", 0.55, 0.35, 0.1084], ["C", 0.65, 0.05, 0.1084], ["C", 0.75, 0.75, 0.1084], ["C", 0.85, 0.45, 0.1084], ["C", 0.95, 0.15, 0.1084], ["C", 0.05, 0.85, 0.1084], ["C", 0.15, 0.55, 0.1084], ["Si", 0.1008, 0.2052, 0.0728], ["Si", 0.1972, 0.9015, 0.0731], ["Si", 0.2957, 0.5993, 0.0705], ["Si", 0.4034, 0.3018, 0.0703], ["Si", 0.5015, 0.0001, 0.0736], ["Si", 0.5987, 0.696, 0.073], ["Si", 0.6961, 0.3985, 0.0709], ["Si", 0.7998, 0.1004, 0.0738], ["Si", 0.8998, 0.8006, 0.0746], ["Si", 0.0023, 0.502, 0.0716], ["C", 0.1506, 0.0549, 0.0389], ["C", 0.4586, 0.1473, 0.035], ["C", 0.3487, 0.4517, 0.0317], ["C", 0.6443, 0.549, 0.0333], ["C", 0.5479, 0.8475, 0.0395], ["C", 0.8523, 0.95, 0.0395], ["C", 0.7494, 0.2456, 0.036], ["C", 0.0544, 0.3543, 0.0336], ["C", 0.9449, 0.6546, 0.0382], ["C", 0.2399, 0.7519, 0.0346], ["Si", 0.9966, 0.0178, 0.0042], ["Si", 0.3035, 0.0924, 0.0037], ["Si", 0.2094, 0.3781, 0.9936], ["Si", 0.4866, 0.5292, 0.9948], ["Si", 0.3945, 0.8127, 0.0035], ["Si", 0.7051, 0.8833, 0.0074], ["Si", 0.618, 0.1645, 0.9982], ["Si", 0.8981, 0.3029, 0.0019], ["Si", 0.802, 0.5965, 0.0009], ["Si", 0.0748, 0.7313, 0.9998], ["O", 0.8036, 0.46, 0.7225], ["O", 0.8469, 0.9415, 0.456], ["Ti", 0.9334, 0.5953, 0.7304], ["Ti", 0.7718, 0.4462, 0.6174], ["O", 0.8396, 0.2615, 0.6486], ["Ti", 0.0609, 0.8891, 0.8721], ["O", 0.2588, 0.2261, 0.9756], ["O", 0.0409, 0.5897, 0.6837], ["O", 0.513, 0.5085, 0.7419], ["O", 0.9521, 0.4949, 0.8744], ["O", 0.3653, 0.5674, 0.6673], ["O", 0.8501, 0.7658, 0.734], ["O", 0.5782, 0.7875, 0.6849], ["O", 0.05, 0.7655, 0.4837], ["Ti", 0.4993, 0.9102, 0.8417], ["O", 0.1209, 0.0634, 0.8874], ["O", 0.6733, 0.442, 0.5671], ["O", 0.7513, 0.0089, 0.6773], ["O", 0.4421, 0.6812, 0.9752], ["O", 0.8442, 0.4469, 0.9765], ["O", 0.9534, 0.8321, 0.6428], ["Ti", 0.8303, 0.8719, 0.7867], ["O", 0.5503, 0.907, 0.899], ["Ti", 0.7495, 0.8215, 0.6591], ["Ti", 0.1219, 0.3686, 0.7722], ["O", 0.69, 0.7861, 0.5257], ["O", 0.177, 0.728, 0.6109], ["O", 0.4761, 0.6966, 0.5804], ["Ti", 0.0052, 0.2149, 0.6789], ["O", 0.7193, 0.8619, 0.8392], ["Ti", 0.534, 0.3242, 0.907], ["O", 0.6575, 0.3772, 0.8645], ["O", 0.6186, 0.5445, 0.458], ["O", 0.3865, 0.2294, 0.8884], ["O", 0.6828, 0.8559, 0.6067], ["Ti", 0.5998, 0.0658, 0.7621], ["Ti", 0.7246, 0.8262, 0.8981], ["O", 0.6217, 0.2355, 0.9503], ["O", 0.5471, 0.0917, 0.8165], ["O", 0.2838, 0.7549, 0.4582], ["Ti", 0.6694, 0.1568, 0.6575], ["O", 0.0208, 0.2595, 0.7371], ["Ti", 0.153, 0.9203, 0.6377], ["Ti", 0.2586, 0.1379, 0.8558], ["O", 0.4868, 0.9526, 0.5571], ["O", 0.4931, 0.4567, 0.9469], ["Ti", 0.7723, 0.5201, 0.8553], ["O", 0.0739, 0.3589, 0.4597], ["Ti", 0.3323, 0.6185, 0.609], ["O", 0.2624, 0.0274, 0.6012], ["O", 0.6154, 0.3794, 0.652], ["O", 0.7287, 0.1709, 0.5686], ["Ti", 0.9917, 0.6599, 0.6238], ["Ti", 0.0902, 0.566, 0.9077], ["Ti", 0.6038, 0.2819, 0.5424], ["O", 0.578, 0.8581, 0.7704], ["Ti", 0.4289, 0.8601, 0.7113], ["O", 0.6633, 0.013, 0.9776], ["Ti", 0.8978, 0.1319, 0.5381], ["O", 0.2622, 0.4723, 0.581], ["O", 0.7506, 0.7477, 0.9764], ["O", 0.7152, 0.6402, 0.8958], ["O", 0.4374, 0.2173, 0.5622], ["O", 0.1863, 0.2675, 0.8183], ["O", 0.934, 0.6854, 0.5668], ["O", 0.441, 0.0338, 0.7288], ["O", 0.023, 0.644, 0.9571], ["O", 0.6321, 0.2182, 0.7201], ["Si", 0.4191, 0.0703, 0.5882], ["O", 0.1402, 0.0479, 0.4573], ["O", 0.3488, 0.4493, 0.4578], ["O", 0.9025, 0.8833, 0.9029], ["O", 0.7907, 0.0373, 0.7685], ["O", 0.1429, 0.3008, 0.6498], ["O", 0.6227, 0.2605, 0.4827], ["O", 0.05, 0.884, 0.9775], ["O", 0.9469, 0.1573, 0.9769], ["O", 0.2612, 0.4378, 0.7391], ["O", 0.8756, 0.2176, 0.4834], ["O", 0.4171, 0.137, 0.4581], ["Ti", 0.1182, 0.3539, 0.5936], ["Ti", 0.5492, 0.6743, 0.7843], ["O", 0.788, 0.6172, 0.6429], ["O", 0.4687, 0.7117, 0.8336], ["O", 0.277, 0.8665, 0.6765], ["O", 0.0483, 0.2136, 0.5625], ["Ti", 0.6395, 0.4023, 0.7109], ["Si", 0.5837, 0.818, 0.5644], ["Si", 0.3596, 0.5539, 0.7202], ["O", 0.0206, 0.5253, 0.7795], ["O", 0.5515, 0.8553, 0.455], ["O", 0.0615, 0.0454, 0.672], ["O", 0.3197, 0.9664, 0.8385], ["Ti", 0.8857, 0.7681, 0.518], ["O", 0.1519, 0.7231, 0.8831], ["O", 0.3493, 0.9528, 0.9767], ["O", 0.9933, 0.8795, 0.8156], ["O", 0.1918, 0.4524, 0.9458], ["O", 0.9256, 0.9576, 0.5397], ["O", 0.7186, 0.6025, 0.8022], ["O", 0.8559, 0.6108, 0.4813], ["O", 0.9636, 0.4571, 0.6028], ["O", 0.3633, 0.703, 0.7459], ["O", 0.5112, 0.0924, 0.6335]]}, "structure_after_r2scan": {"lattice_angstrom": [[8.708, 4.354, 0.0], [-4.354, 8.708, 0.0], [0.0, 0.0, 30.137]], "sites_fractional": [["Si", 0.9998, 0.9956, 0.4307], ["Si", 0.2854, 0.0951, 0.4295], ["Si", 0.2096, 0.4055, 0.4301], ["Si", 0.4893, 0.4981, 0.4294], ["Si", 0.4157, 0.8041, 0.4282], ["Si", 0.7009, 0.8982, 0.4307], ["Si", 0.5659, 0.1964, 0.4362], ["Si", 0.9316, 0.2966, 0.4382], ["Si", 0.7737, 0.5873, 0.4368], ["Si", 0.1317, 0.7216, 0.4367], ["C", 0.2475, 0.2507, 0.3953], ["C", 0.3494, 0.9506, 0.3947], ["C", 0.4522, 0.6498, 0.3941], ["C", 0.5435, 0.345, 0.3969], ["C", 0.6484, 0.056, 0.3996], ["C", 0.7504, 0.7437, 0.3978], ["C", 0.8475, 0.4416, 0.4024], ["C", 0.952, 0.1504, 0.3975], ["C", 0.055, 0.8489, 0.3963], ["C", 0.1513, 0.5594, 0.3992], ["Si", 0.0986, 0.2003, 0.3603], ["Si", 0.2006, 0.8996, 0.3597], ["Si", 0.2993, 0.6026, 0.3606], ["Si", 0.3978, 0.2982, 0.36], ["Si", 0.5006, 0.0024, 0.3609], ["Si", 0.6025, 0.6986, 0.3602], ["Si", 0.6996, 0.3953, 0.3629], ["Si", 0.7993, 0.1036, 0.3624], ["Si", 0.9017, 0.7964, 0.362], ["Si", 0.9983, 0.5019, 0.3639], ["C", 0.15, 0.05, 0.3251], ["C", 0.45, 0.15, 0.3251], ["C", 0.35, 0.45, 0.3251], ["C", 0.65, 0.55, 0.3251], ["C", 0.55, 0.85, 0.3251], ["C", 0.85, 0.95, 0.3251], ["C", 0.75, 0.25, 0.3251], ["C", 0.05, 0.35, 0.3251], ["C", 0.95, 0.65, 0.3251], ["C", 0.25, 0.75, 0.3251], ["Si", 0.0, 0.0, 0.2889], ["Si", 0.3, 0.1, 0.2889], ["Si", 0.2, 0.4, 0.2889], ["Si", 0.5, 0.5, 0.2889], ["Si", 0.4, 0.8, 0.2889], ["Si", 0.7, 0.9, 0.2889], ["Si", 0.6, 0.2, 0.2889], ["Si", 0.9, 0.3, 0.2889], ["Si", 0.8, 0.6, 0.2889], ["Si", 0.1, 0.7, 0.2889], ["C", 0.25, 0.25, 0.2528], ["C", 0.35, 0.95, 0.2528], ["C", 0.45, 0.65, 0.2528], ["C", 0.55, 0.35, 0.2528], ["C", 0.65, 0.05, 0.2528], ["C", 0.75, 0.75, 0.2528], ["C", 0.85, 0.45, 0.2528], ["C", 0.95, 0.15, 0.2528], ["C", 0.05, 0.85, 0.2528], ["C", 0.15, 0.55, 0.2528], ["Si", 0.1, 0.2, 0.2167], ["Si", 0.2, 0.9, 0.2167], ["Si", 0.3, 0.6, 0.2167], ["Si", 0.4, 0.3, 0.2167], ["Si", 0.5, 1.0, 0.2167], ["Si", 0.6, 0.7, 0.2167], ["Si", 0.7, 0.4, 0.2167], ["Si", 0.8, 0.1, 0.2167], ["Si", 0.9, 0.8, 0.2167], ["Si", 1.0, 0.5, 0.2167], ["C", 0.15, 0.05, 0.1806], ["C", 0.45, 0.15, 0.1806], ["C", 0.35, 0.45, 0.1806], ["C", 0.65, 0.55, 0.1806], ["C", 0.55, 0.85, 0.1806], ["C", 0.85, 0.95, 0.1806], ["C", 0.75, 0.25, 0.1806], ["C", 0.05, 0.35, 0.1806], ["C", 0.95, 0.65, 0.1806], ["C", 0.25, 0.75, 0.1806], ["Si", 0.0, 0.0, 0.1445], ["Si", 0.3, 0.1, 0.1445], ["Si", 0.2, 0.4, 0.1445], ["Si", 0.5, 0.5, 0.1445], ["Si", 0.4, 0.8, 0.1445], ["Si", 0.7, 0.9, 0.1445], ["Si", 0.6, 0.2, 0.1445], ["Si", 0.9, 0.3, 0.1445], ["Si", 0.8, 0.6, 0.1445], ["Si", 0.1, 0.7, 0.1445], ["C", 0.25, 0.25, 0.1084], ["C", 0.35, 0.95, 0.1084], ["C", 0.45, 0.65, 0.1084], ["C", 0.55, 0.35, 0.1084], ["C", 0.65, 0.05, 0.1084], ["C", 0.75, 0.75, 0.1084], ["C", 0.85, 0.45, 0.1084], ["C", 0.95, 0.15, 0.1084], ["C", 0.05, 0.85, 0.1084], ["C", 0.15, 0.55, 0.1084], ["Si", 0.1013, 0.2045, 0.0727], ["Si", 0.1971, 0.9011, 0.0731], ["Si", 0.2968, 0.5989, 0.0706], ["Si", 0.4039, 0.301, 0.0704], ["Si", 0.5021, 0.9998, 0.0734], ["Si", 0.5986, 0.6964, 0.073], ["Si", 0.6968, 0.3987, 0.071], ["Si", 0.7999, 0.1002, 0.0738], ["Si", 0.9001, 0.8006, 0.0745], ["Si", 0.0025, 0.5018, 0.0715], ["C", 0.1512, 0.0543, 0.0388], ["C", 0.4592, 0.1472, 0.0347], ["C", 0.3508, 0.4505, 0.0319], ["C", 0.6449, 0.5494, 0.0333], ["C", 0.548, 0.847, 0.0392], ["C", 0.8522, 0.9499, 0.0393], ["C", 0.7505, 0.2462, 0.0362], ["C", 0.0555, 0.3539, 0.0335], ["C", 0.9456, 0.6543, 0.0378], ["C", 0.2409, 0.7513, 0.0348], ["Si", 0.9972, 0.017, 0.0045], ["Si", 0.304, 0.0912, 0.0037], ["Si", 0.2124, 0.3763, 0.9946], ["Si", 0.4883, 0.5286, 0.995], ["Si", 0.3947, 0.8115, 0.0034], ["Si", 0.7048, 0.8847, 0.0074], ["Si", 0.6197, 0.1656, 0.9985], ["Si", 0.8992, 0.3022, 0.0019], ["Si", 0.8021, 0.596, 0.0012], ["Si", 0.0773, 0.7303, 0.0003], ["O", 0.8462, 0.4512, 0.7197], ["O", 0.8512, 0.94, 0.4555], ["Ti", 0.9751, 0.5885, 0.7283], ["Ti", 0.8076, 0.4378, 0.6184], ["O", 0.8756, 0.2467, 0.6467], ["Ti", 0.0757, 0.8789, 0.8737], ["O", 0.259, 0.2245, 0.9754], ["O", 0.081, 0.586, 0.6816], ["O", 0.5489, 0.4992, 0.7424], ["O", 0.9753, 0.4898, 0.8736], ["O", 0.4013, 0.5591, 0.667], ["O", 0.881, 0.7523, 0.7322], ["O", 0.6153, 0.7754, 0.6856], ["O", 0.0587, 0.76, 0.4826], ["Ti", 0.5284, 0.904, 0.8429], ["O", 0.1409, 0.0519, 0.8855], ["O", 0.7095, 0.4337, 0.5685], ["O", 0.7873, 0.998, 0.6795], ["O", 0.441, 0.6795, 0.9751], ["O", 0.8465, 0.4473, 0.9767], ["O", 0.9881, 0.8257, 0.6424], ["Ti", 0.851, 0.8413, 0.7884], ["O", 0.5677, 0.8996, 0.9007], ["Ti", 0.7883, 0.8112, 0.6598], ["Ti", 0.1569, 0.3596, 0.7707], ["O", 0.7088, 0.7871, 0.5251], ["O", 0.2109, 0.7242, 0.6086], ["O", 0.5086, 0.691, 0.5818], ["Ti", 0.0421, 0.2037, 0.6776], ["O", 0.7375, 0.8509, 0.842], ["Ti", 0.5499, 0.3276, 0.9073], ["O", 0.676, 0.3753, 0.8641], ["O", 0.6224, 0.5432, 0.4577], ["O", 0.407, 0.2266, 0.8883], ["O", 0.7166, 0.8496, 0.6077], ["Ti", 0.6411, 0.0536, 0.7629], ["Ti", 0.7416, 0.8173, 0.9016], ["O", 0.6332, 0.2375, 0.9505], ["O", 0.5881, 0.0802, 0.817], ["O", 0.2869, 0.7535, 0.457], ["Ti", 0.7075, 0.1467, 0.66], ["O", 0.054, 0.2536, 0.7352], ["Ti", 0.1912, 0.9127, 0.6381], ["Ti", 0.2812, 0.1303, 0.8561], ["O", 0.515, 0.9497, 0.5597], ["O", 0.5028, 0.4587, 0.9465], ["Ti", 0.7959, 0.5143, 0.8564], ["O", 0.076, 0.361, 0.4586], ["Ti", 0.3642, 0.612, 0.6091], ["O", 0.2952, 0.0284, 0.6034], ["O", 0.6539, 0.3712, 0.6547], ["O", 0.7575, 0.1617, 0.566], ["Ti", 0.026, 0.6555, 0.6205], ["Ti", 0.1077, 0.565, 0.909], ["Ti", 0.6342, 0.2766, 0.5417], ["O", 0.6107, 0.8441, 0.7709], ["Ti", 0.4678, 0.8486, 0.7117], ["O", 0.6627, 0.0142, 0.9776], ["Ti", 0.9266, 0.1291, 0.5361], ["O", 0.2955, 0.4671, 0.5801], ["O", 0.7523, 0.7488, 0.9759], ["O", 0.737, 0.6318, 0.8971], ["O", 0.4702, 0.2157, 0.5643], ["O", 0.2136, 0.2589, 0.8175], ["O", 0.9605, 0.6806, 0.5655], ["O", 0.4844, 0.0227, 0.7279], ["O", 0.0323, 0.6427, 0.9566], ["O", 0.677, 0.2089, 0.7225], ["Si", 0.4529, 0.0699, 0.5908], ["O", 0.1435, 0.048, 0.4565], ["O", 0.3507, 0.4498, 0.4571], ["O", 0.9173, 0.8796, 0.9042], ["O", 0.8265, 0.0106, 0.7705], ["O", 0.179, 0.2873, 0.6477], ["O", 0.633, 0.2553, 0.4819], ["O", 0.05, 0.8824, 0.978], ["O", 0.9474, 0.1563, 0.9769], ["O", 0.2996, 0.4231, 0.7375], ["O", 0.8853, 0.218, 0.4839], ["O", 0.4205, 0.1386, 0.4579], ["Ti", 0.1526, 0.3467, 0.5922], ["Ti", 0.575, 0.6653, 0.786], ["O", 0.8237, 0.6108, 0.6424], ["O", 0.4921, 0.7051, 0.8346], ["O", 0.3193, 0.8554, 0.6749], ["O", 0.0803, 0.2121, 0.5595], ["Ti", 0.6795, 0.3935, 0.7129], ["Si", 0.6123, 0.8159, 0.5663], ["Si", 0.3962, 0.5427, 0.7198], ["O", 0.0615, 0.518, 0.7778], ["O", 0.5544, 0.854, 0.4549], ["O", 0.0997, 0.034, 0.6738], ["O", 0.3518, 0.9699, 0.8355], ["Ti", 0.902, 0.7648, 0.5166], ["O", 0.1761, 0.7219, 0.8857], ["O", 0.3492, 0.9514, 0.9765], ["O", 0.0128, 0.8478, 0.8174], ["O", 0.204, 0.4525, 0.9467], ["O", 0.9498, 0.9541, 0.5374], ["O", 0.7519, 0.6031, 0.8029], ["O", 0.8622, 0.6113, 0.4799], ["O", 0.9997, 0.4511, 0.6034], ["O", 0.3956, 0.6911, 0.7459], ["O", 0.5474, 0.0886, 0.6354]]}, "definitions": "The barrier for holes is the channel's valence edge less the insulator's, and that for electrons is the insulator's conduction edge less the channel's. By our own rule, the glass's valence edge passes over one filled level for every 20 anions, which in oxides usually puts it 0.2 to 0.7 eV under the highest, and with nitrogen can put it further. Its conduction edge passes over up to as many empty levels that are spread over fewer than ten atoms.", "run_times": ["r²SCAN and HSE06 on the channel's crystal in our DFT code (8 atoms): 9 s on 16 vCPUs (AMD EPYC).", "melt, quench and vibrations of the glass with PET-MAD, 6 runs (108 atoms): 3,238 to 3,544 s each on 4 vCPUs (AMD EPYC).", "r²SCAN relaxation of the glass in our DFT code, 6 runs (108 atoms): 211 to 749 s each on 16 vCPUs (AMD EPYC, Intel Xeon).", "levels of the glass in our DFT code, once with HSE06 and twice with dielectric-dependent PBE0, 6 runs (108 atoms): 334 to 877 s each on 16 vCPUs (AMD EPYC, Intel Xeon).", "melt and quench of the insulator on the channel with PET-MAD, 10 runs (234 atoms): 900 to 1,662 s each on 16 vCPUs (AMD EPYC, Intel Xeon).", "r²SCAN relaxation of the stack in our DFT code, 10 runs (234 atoms): 97 to 421 s each on 16 vCPUs (AMD EPYC, Intel Xeon)."]}